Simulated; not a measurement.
{"formula": "LaSc3", "space_group": "P-6m2", "property": "magnetic moments under pressure", "method": {"name": "r²SCAN, from cells of slightly less and more volume with the shape and atoms relaxed, at 0 K", "program": "dft", "known_error": "In our tests of r²SCAN on three strongly magnetic metals, the net moment's fall with pressure was within 12% of the measured one in two of them, but three times too small in YFe₂, and in 29 crystals whose d ln m/d ln V was 1 or more, another meta-GGA found no magnetic order in half, and typically differed by a factor of two in the rest."}, "notes": ["The remaining notes are on the crystal's structure and ground state.", "r²SCAN can give a metal moments that are too large, or that the real one lacks, and can choose the wrong order."], "values": {"log_moment_slope_with_log_volume": 1.12, "hydrostatic_bulk_modulus_GPa": 44.3}, "structure": {"cell": {"a": 3.412, "c": 11.015}, "sites": [["La", "1a", 0, 0, 0], ["Sc", "1b", 0, 0, 0.5], ["Sc", "2h", "1/3", "2/3", 0.2694]], "relaxed_in": "r²SCAN", "starting_structure": "a calculated one from the Alexandria database"}, "ground_state": {"method": "r²SCAN", "program": "dft", "energy_above_hull_meV_per_atom": 87, "magnetic_order": "antiferromagnetic"}, "notes_on_the_results": {"notes": ["With 2% less and more volume (steps of 0.02 in ln V), and the shape and atoms relaxed, in the same magnetic order, the pressure changes by +0.91 and −0.86 GPa, which is a bulk modulus of 44.3 GPa. Each 1% of volume changes a by 0.31% and c by 0.38%.", "The integral of the spin density's size, which is 0.44 μB per atom, changes by −2.21% when squeezed and by +2.26% when stretched, so d ln m/d ln V is 1.12."]}, "run_times": {"this_property": ["r²SCAN relaxation in a fixed cell, 5 runs (8 atoms, 675 k-points, spin-polarised): from 34 s (1 step) to 1.7 min (3 steps) on 16 vCPUs, summing to 5.7 min."]}}